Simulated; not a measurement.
{"formula": "SrCa6Sn3N2", "space_group": "Cmmm", "property": "electric field gradients and quadrupole couplings", "method": {"name": "r²SCAN", "program": "dft", "known_error": "In our tests on 74 crystals, 83 quadrupole couplings of various elements lay typically 10% from the measured ones, and within 25% four times in five, though small ones can be far off."}, "notes": ["The gradients are for atoms at rest. Vzz is the tensor's principal value of largest size. A coupling is the size of eQVzz/h, for the isotope's tabulated quadrupole moment Q (Stone, IAEA, INDC(NDS)-0833, 2021). A site's number counts its element's sites in the structure's order.", "Spin–orbit coupling is left out, which can move the gradients at and beside Sn. In our tests it moved some heavy elements' by next to nothing, and Bi's in Bi₂Se₃ by over half."], "caution": "Some of these results are doubtful; see the notes after them.", "values": {"sites": {"Sr": {"Vzz_1e21_V_per_m2": -9.4, "asymmetry": 0.04, "isotope": "87Sr", "quadrupole_coupling_size_MHz": 69.3, "highest_NQR_line_MHz": 11.6}, "Ca1": {"Vzz_1e21_V_per_m2": -5.59, "asymmetry": 0.18, "isotope": "43Ca", "quadrupole_coupling_size_MHz": 5.52, "highest_NQR_line_MHz": 1.18}, "Ca2": {"Vzz_1e21_V_per_m2": -8.64, "asymmetry": 0.02, "isotope": "43Ca", "quadrupole_coupling_size_MHz": 8.53, "highest_NQR_line_MHz": 1.83}, "Ca3": {"Vzz_1e21_V_per_m2": -7.54, "asymmetry": 0.1, "isotope": "43Ca", "quadrupole_coupling_size_MHz": 7.44, "highest_NQR_line_MHz": 1.59}, "Sn1": {"Vzz_1e21_V_per_m2": 8.45, "asymmetry": 0.13}, "Sn2": {"Vzz_1e21_V_per_m2": -26.0, "asymmetry": 0.46}, "N": {"Vzz_1e21_V_per_m2": -1.36, "asymmetry": 0.91, "Vzz_axis": "along b (towards a neighbouring Ca)", "isotope": "14N", "quadrupole_coupling_size_MHz": 0.67, "highest_NQR_line_MHz": 0.654}}}, "structure": {"cell": {"a": 4.864, "b": 24.632, "c": 4.958}, "sites": [["Sr", "2a", 0, 0, 0], ["Ca", "4i", 0, 0.1993, 0], ["Ca", "4i", 0, 0.3991, 0], ["Ca", "4j", 0, 0.0974, 0.5], ["Sn", "2c", 0.5, 0, 0.5], ["Sn", "4j", 0, 0.2901, 0.5], ["N", "4i", 0, 0.1078, 0]], "relaxed_in": "r²SCAN", "starting_structure": "a calculated one from the Open Quantum Materials Database"}, "ground_state": {"method": "r²SCAN", "program": "dft", "energy_above_hull_meV_per_atom": 13, "magnetic_order": "none"}, "notes_on_the_results": {"notes": ["By Löwdin's projections, N's p orbital along the axis of Vzz holds 1.47 electrons, and the two across it 1.43 each on average. These counts move charge from anions to cations, so they compare only between sites with like neighbours, and to about 0.03 electron. In our tests an imbalance of under 0.2 electron followed the gradient poorly.", "At Sr, Ca1, Ca2, Ca3, Sn1 and Sn2, a coarser mesh of k-points may change the gradient by up to a quarter, or by 0.04 × 10²¹ V/m² where it is small.", "Where the asymmetry is near 1, Vzz's sign and axis say little."]}, "run_times": {"this_property": ["r²SCAN single point with electric field gradients (12 atoms, 640 k-points): 22 s on 16 vCPUs (AMD EPYC).", "r²SCAN single point with electric field gradients (12 atoms, 280 k-points): 33 s on 4 vCPUs (AMD EPYC).", "r²SCAN single point (12 atoms, 280 k-points): 47 s on 4 vCPUs (AMD EPYC).", "Together these used 11 vCPU-minutes."]}}